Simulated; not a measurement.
{"material": "CuZn(110) on MoB(112) (α-MoB structure)", "family": "metal films on borides", "design": {"metal": "CuZn(110)", "substrate": "MoB(112)"}, "interface": "CuZn(110) on MoB(112) (α-MoB structure)", "metal_structure": "caesium chloride", "model": "A clean film on a clean face, at 0 K. It is strained to a common cell with at least six of its atoms to a layer, and never to a smaller one or a multiple of that, even where the two lattices match, so it usually meets the face at many different sites. The work of adhesion is the work to part them, or twice the metal's surface energy if that is less. The contact angle follows from it by the Young–Dupré equation.", "method": "r²SCAN+rVV10 with PAW at 450 eV, in the DFT code. The learned potential PET-MAD searched for the face's reconstruction and the film's placing, and DFT relaxed the lowest that it found, with the ceramic's lower half held and the film's outer layers rigid. There is no dipole correction. Each material's crystal and surface energy, and an insulator's band edges, were calculated once beforehand, and aren't among this design's timed runs.", "check_against_measurements": {"summary": "The work of adhesion was compared with published wetting, mostly read at second hand (Samsonov 1973, Passerone 2006 and 2007, and others). Nearly all is of liquid drops, whose works were divided by 0.78, the median ratio of the liquids' measured tensions to the calculated surface energies. On 18 pairs, changes were 1.21 J/m² off, against 1.36 for predicting none. All 18 were calculated to wet fully, though 13 were measured at over 90°, perhaps on oxidised faces. Each value is then twice the metal's surface energy, whatever the substrate. With one disputed pair, Cu on TiB₂, the method is no better than predicting no change. The height is unchecked. Those pairs are all on TiB₂, ZrB₂ and HfB₂, so the other borides are unchecked, as are films of Sb, Bi and compounds.", "properties": {"work of adhesion": {"bar": "missed, with an error in a change of 1.21 J/m² where at most 0.45 was allowed, and 55% of signs right where 80% were needed", "least_change_taken_as_resolved": "1.3 J/m²"}}}, "known_limit": "The work to part is the strained film's, while the metal's surface energy is the unstrained one. The contact angle, the cap on the work of adhesion and any interface energy therefore mix the two, and may be biased where the strain changes the film's area by over 5%, as it does in this cell. The size of that bias wasn't calculated.", "warnings": ["The film is perfectly ordered, and none of its elements is let gather at a face. Its contact angle is only formal."], "work_of_adhesion_J_per_m2": 3.23, "work_to_part_J_per_m2": 3.29, "work_to_part_before_sides_relax_J_per_m2": 3.66, "work_to_part_by_PET_MAD_J_per_m2": 2.84, "given_back_as_sides_relax_J_per_m2": {"film": 0.19, "ceramic": 0.18}, "contact_angle_degrees": 0, "metal_surface_energy_J_per_m2": 1.61, "ceramic_surface_energy_mean_of_both_faces_J_per_m2": 3.06, "first_layer_above_highest_ceramic_atom_angstrom": 1.84, "first_layer_to_nearest_ceramic_atom": {"Cu–B": {"least_angstrom": 2.06, "mean_angstrom": 2.5, "film_atoms": 6, "film_atoms_near_the_least": 4, "near_means_within_angstrom": 0.35}, "Cu–Mo": {"least_angstrom": 2.54, "mean_angstrom": 2.65, "film_atoms": 6, "film_atoms_near_the_least": 6, "near_means_within_angstrom": 0.35}, "Zn–B": {"least_angstrom": 2.26, "mean_angstrom": 2.47, "film_atoms": 6, "film_atoms_near_the_least": 4, "near_means_within_angstrom": 0.35}, "Zn–Mo": {"least_angstrom": 2.67, "mean_angstrom": 2.79, "film_atoms": 6, "film_atoms_near_the_least": 6, "near_means_within_angstrom": 0.35}}, "in_the_top_angstrom_of_a_cell_of_the_bare_face": "4 B and 4 Mo", "area_angstrom2": 77.0, "film_principal_strains": [0.0641, 0.0094], "angle_as_laid_between_film_shortest_in_plane_bond_and_face_shortest_repeat_degrees": 56.1, "k_mesh": [3, 3, 1], "crystals": ["MoB is indexed in I41/amd, with a = 3.111 Å, c = 16.931 Å, as DFT relaxed it. It started from the Crystallography Open Database's entry 9008953, which PET-MAD relaxed first.", "CuZn is indexed in Pm-3m, with a = 2.906 Å, as DFT relaxed it. It started from the Crystallography Open Database's entry 9008814, which PET-MAD relaxed first."], "structure_relaxed_by_PET_MAD": {"cell_angstrom": [[0.0, 8.747, 0.0], [-8.8, 0.0, 0.0], [0.0, 0.0, 26.151]], "elements": ["B", "B", "B", "B", "Mo", "Mo", "Mo", "Mo", "Mo", "Mo", "Mo", "Mo", "B", "B", "B", "B", "B", "B", "B", "B", "Mo", "Mo", "Mo", "Mo", "Mo", "Mo", "Mo", "Mo", "B", "B", "B", "B", "B", "B", "B", "B", "Mo", "Mo", "Mo", "Mo", "Mo", "Mo", "Mo", "Mo", "B", "B", "B", "B", "B", "B", "B", "B", "Mo", "Mo", "Mo", "Mo", "Mo", "Mo", "Mo", "Mo", "B", "B", "B", "B", "Zn", "Zn", "Zn", "Zn", "Zn", "Zn", "Cu", "Cu", "Cu", "Cu", "Cu", "Cu", "Zn", "Zn", "Zn", "Zn", "Zn", "Zn", "Cu", "Cu", "Cu", "Cu", "Cu", "Cu", "Zn", "Zn", "Zn", "Zn", "Zn", "Zn", "Cu", "Cu", "Cu", "Cu", "Cu", "Cu", "Zn", "Zn", "Zn", "Zn", "Zn", "Zn", "Cu", "Cu", "Cu", "Cu", "Cu", "Cu"], "positions_angstrom": [[-1.114, 6.449, 5.5], [-5.514, 6.449, 5.5], [-4.388, 2.076, 5.5], [-8.788, 2.076, 5.5], [-2.19, 2.667, 5.799], [-6.59, 2.667, 5.799], [-3.31, 7.04, 5.798], [-7.711, 7.04, 5.798], [-1.107, 0.04, 6.126], [-5.507, 0.04, 6.126], [-4.393, 4.414, 6.125], [-8.794, 4.414, 6.125], [-2.172, 5.077, 5.868], [-6.572, 5.077, 5.868], [-3.328, 0.704, 5.869], [-7.728, 0.704, 5.869], [-3.306, 5.819, 7.602], [-7.706, 5.819, 7.602], [-2.195, 1.445, 7.602], [-6.595, 1.445, 7.602], [-4.374, 2.12, 7.812], [-8.774, 2.12, 7.812], [-1.127, 6.493, 7.812], [-5.528, 6.493, 7.812], [-3.3, 8.232, 8.207], [-7.7, 8.232, 8.207], [-2.2, 3.859, 8.207], [-6.6, 3.859, 8.207], [-4.4, 4.54, 8.384], [0.0, 4.54, 8.384], [-1.1, 0.167, 8.384], [-5.5, 0.167, 8.384], [-1.101, 5.259, 9.755], [-5.507, 5.259, 9.751], [-4.395, 0.885, 9.752], [-0.001, 0.886, 9.754], [-2.189, 1.581, 9.942], [-6.596, 1.575, 9.925], [-3.305, 5.948, 9.925], [-7.712, 5.953, 9.942], [-1.109, 7.677, 10.336], [-5.518, 7.675, 10.323], [-4.383, 3.301, 10.322], [-8.793, 3.303, 10.337], [-2.19, 3.985, 10.547], [-6.606, 3.994, 10.541], [-3.297, 8.37, 10.542], [-7.713, 8.358, 10.546], [-3.306, 4.694, 11.936], [-7.691, 4.697, 11.976], [-2.21, 0.327, 11.979], [-6.598, 0.32, 11.934], [-4.398, 1.038, 12.03], [-8.801, 1.042, 12.039], [-1.099, 5.416, 12.041], [-5.5, 5.409, 12.026], [-3.336, 7.1, 12.38], [-7.707, 7.135, 12.438], [-2.19, 2.766, 12.439], [-6.564, 2.725, 12.381], [-4.385, 3.396, 12.601], [-8.732, 3.392, 12.651], [-1.171, 7.763, 12.648], [-5.516, 7.769, 12.602], [-3.587, 8.66, 14.544], [-3.487, 13.589, 14.218], [-6.432, 9.212, 14.216], [-6.369, 13.051, 14.529], [-9.061, 8.66, 14.517], [-9.655, 13.035, 14.526], [-1.97, 10.562, 14.818], [-1.716, 6.694, 14.468], [-4.502, 11.145, 14.421], [-5.418, 6.76, 14.419], [-8.207, 11.064, 14.465], [-7.966, 6.228, 14.836], [-3.588, 10.46, 16.633], [-3.522, 6.33, 16.408], [-6.423, 10.694, 16.407], [-6.345, 6.093, 16.634], [-9.26, 10.562, 16.658], [-9.494, 6.161, 16.661], [-1.942, 8.402, 16.494], [-2.204, 12.662, 16.54], [-5.155, 8.365, 16.509], [-4.804, 12.734, 16.511], [-7.766, 8.288, 16.564], [-7.975, 12.776, 16.498], [-3.505, 8.757, 18.596], [-3.505, 13.13, 18.596], [-6.438, 8.757, 18.596], [-6.438, 13.13, 18.596], [-9.372, 8.757, 18.596], [-9.372, 13.13, 18.596], [-2.038, 10.944, 18.596], [-2.038, 6.57, 18.596], [-4.972, 10.944, 18.596], [-4.972, 6.57, 18.596], [-7.905, 10.944, 18.596], [-7.905, 6.57, 18.596], [-3.505, 10.944, 20.651], [-3.505, 6.57, 20.651], [-6.438, 10.944, 20.651], [-6.438, 6.57, 20.651], [-9.372, 10.944, 20.651], [-9.372, 6.57, 20.651], [-2.038, 8.757, 20.651], [-2.038, 13.13, 20.651], [-4.972, 8.757, 20.651], [-4.972, 13.13, 20.651], [-7.905, 8.757, 20.651], [-7.905, 13.13, 20.651]]}, "structure_relaxed_by_DFT": {"cell_angstrom": [[0.0, 8.747, 0.0], [-8.8, 0.0, 0.0], [0.0, 0.0, 26.151]], "elements": ["B", "B", "B", "B", "Mo", "Mo", "Mo", "Mo", "Mo", "Mo", "Mo", "Mo", "B", "B", "B", "B", "B", "B", "B", "B", "Mo", "Mo", "Mo", "Mo", "Mo", "Mo", "Mo", "Mo", "B", "B", "B", "B", "B", "B", "B", "B", "Mo", "Mo", "Mo", "Mo", "Mo", "Mo", "Mo", "Mo", "B", "B", "B", "B", "B", "B", "B", "B", "Mo", "Mo", "Mo", "Mo", "Mo", "Mo", "Mo", "Mo", "B", "B", "B", "B", "Zn", "Zn", "Zn", "Zn", "Zn", "Zn", "Cu", "Cu", "Cu", "Cu", "Cu", "Cu", "Zn", "Zn", "Zn", "Zn", "Zn", "Zn", "Cu", "Cu", "Cu", "Cu", "Cu", "Cu", "Zn", "Zn", "Zn", "Zn", "Zn", "Zn", "Cu", "Cu", "Cu", "Cu", "Cu", "Cu", "Zn", "Zn", "Zn", "Zn", "Zn", "Zn", "Cu", "Cu", "Cu", "Cu", "Cu", "Cu"], "positions_angstrom": [[-1.114, 6.449, 5.5], [-5.514, 6.449, 5.5], [-4.388, 2.076, 5.5], [-8.788, 2.076, 5.5], [-2.19, 2.667, 5.799], [-6.59, 2.667, 5.799], [-3.31, 7.04, 5.798], [-7.711, 7.04, 5.798], [-1.107, 0.04, 6.126], [-5.507, 0.04, 6.126], [-4.393, 4.414, 6.125], [-8.794, 4.414, 6.125], [-2.172, 5.077, 5.868], [-6.572, 5.077, 5.868], [-3.328, 0.704, 5.869], [-7.728, 0.704, 5.869], [-3.306, 5.819, 7.602], [-7.706, 5.819, 7.602], [-2.195, 1.445, 7.602], [-6.595, 1.445, 7.602], [-4.374, 2.12, 7.812], [-8.774, 2.12, 7.812], [-1.127, 6.493, 7.812], [-5.528, 6.493, 7.812], [-3.3, 8.232, 8.207], [-7.7, 8.232, 8.207], [-2.2, 3.859, 8.207], [-6.6, 3.859, 8.207], [-4.4, 4.54, 8.384], [0.0, 4.54, 8.384], [-1.1, 0.167, 8.384], [-5.5, 0.167, 8.384], [-1.102, 5.253, 9.743], [-5.508, 5.257, 9.739], [-4.396, 0.884, 9.738], [-0.001, 0.879, 9.742], [-2.19, 1.566, 9.917], [-6.594, 1.566, 9.9], [-3.309, 5.94, 9.9], [-7.713, 5.94, 9.918], [-1.118, 7.67, 10.334], [-5.521, 7.674, 10.324], [-4.383, 3.301, 10.324], [-8.787, 3.296, 10.334], [-2.195, 3.978, 10.53], [-6.607, 3.985, 10.517], [-3.297, 8.358, 10.517], [-7.709, 8.35, 10.53], [-3.299, 4.679, 11.936], [-7.683, 4.693, 11.988], [-2.224, 0.319, 11.988], [-6.606, 0.306, 11.934], [-4.412, 1.02, 11.991], [-8.815, 1.028, 12.0], [-1.089, 5.403, 12.002], [-5.494, 5.392, 11.993], [-3.345, 7.091, 12.352], [-7.724, 7.129, 12.419], [-2.181, 2.754, 12.418], [-6.563, 2.718, 12.353], [-4.387, 3.388, 12.593], [-8.735, 3.392, 12.632], [-1.174, 7.762, 12.631], [-5.52, 7.763, 12.594], [-3.533, 8.704, 14.48], [-3.475, 13.549, 14.226], [-6.457, 9.173, 14.224], [-6.4, 13.081, 14.478], [-9.124, 8.721, 14.497], [-9.612, 13.085, 14.499], [-1.985, 10.711, 14.832], [-1.71, 6.695, 14.41], [-4.545, 11.11, 14.381], [-5.383, 6.738, 14.382], [-8.215, 11.068, 14.408], [-7.954, 6.327, 14.822], [-3.612, 10.48, 16.59], [-3.525, 6.386, 16.343], [-6.407, 10.758, 16.342], [-6.326, 6.106, 16.586], [-9.231, 10.586, 16.613], [-9.5, 6.209, 16.612], [-1.952, 8.458, 16.44], [-2.195, 12.716, 16.488], [-5.15, 8.389, 16.434], [-4.786, 12.765, 16.433], [-7.742, 8.346, 16.488], [-7.978, 12.831, 16.441], [-3.501, 8.755, 18.527], [-3.501, 13.128, 18.527], [-6.435, 8.755, 18.527], [-6.435, 13.128, 18.527], [-9.368, 8.755, 18.527], [-9.368, 13.128, 18.527], [-2.034, 10.942, 18.527], [-2.034, 6.568, 18.527], [-4.968, 10.942, 18.527], [-4.968, 6.568, 18.527], [-7.901, 10.942, 18.527], [-7.901, 6.568, 18.527], [-3.501, 10.942, 20.582], [-3.501, 6.568, 20.582], [-6.435, 10.942, 20.582], [-6.435, 6.568, 20.582], [-9.368, 10.942, 20.582], [-9.368, 6.568, 20.582], [-2.034, 8.755, 20.582], [-2.034, 13.128, 20.582], [-4.968, 8.755, 20.582], [-4.968, 13.128, 20.582], [-7.901, 8.755, 20.582], [-7.901, 13.128, 20.582]]}, "work_of_adhesion_is_capped": "The calculated work to part is larger than the metal's own work of cohesion, so the work of adhesion is the latter. The work to part is the interface's, and a margin of under about 0.1 J/m² doesn't settle which would break first.", "run_times": ["search of a film's placings with PET-MAD (112 atoms): 70 s on 16 vCPUs (AMD EPYC).", "r²SCAN+rVV10 relaxation of a slab, 5 runs (48 to 112 atoms): 77 to 294 s each on 16 vCPUs (AMD EPYC, Intel Xeon)."]}